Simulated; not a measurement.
{"formula": "FeCoSn4", "space_group": "I422", "property": "electric field gradients and quadrupole couplings", "method": {"name": "r²SCAN", "program": "dft", "known_error": "In our tests on 74 crystals, none a known magnet or with a U, 83 quadrupole couplings lay typically 10% from the measured ones, but small ones can be far off, and in four salts with nearly degenerate d orbitals Fe's Mössbauer splittings were mostly 1.6 to 3 times too large."}, "notes": ["The gradients are for atoms at rest. Vzz is the tensor's principal value of largest size. A coupling is the size of eQVzz/h, for the isotope's tabulated quadrupole moment Q (Stone, IAEA, INDC(NDS)-0833, 2021).", "Spin–orbit coupling is left out, which can move the gradients at and beside Sn. In our tests it moved some heavy elements' by next to nothing, and Bi's in Bi₂Se₃ by over half.", "The remaining notes are on the crystal's structure and ground state.", "r²SCAN puts the magnetic metals Cr, Fe and Co too low in energy beside many of their compounds, so one that has been made can seem unstable, most of all where that element is among its competing phases. r²SCAN puts grey tin, the reference for Sn, about 0.1 eV per atom too far below white tin, the metal (against the real difference in Mehl et al., arXiv:2010.07168). So a metal's formation energy can be about 0.1 eV too high for each Sn atom, as our fit to measured intermetallics also finds, with a wide scatter. That changes its energy above the hull only where elemental Sn is a competing phase.", "r²SCAN can give a metal moments that are too large, or that the real one lacks, and can choose the wrong order."], "caution": "Some of these results are doubtful; see the notes after them.", "structure": {"cell": {"a": 6.556, "c": 5.312}, "sites": [["Fe", "2a", 0, 0, 0], ["Co", "2b", 0, 0, 0.5], ["Sn", "8j", 0.3375, 0.8375, 0.25]], "relaxed_in": "r²SCAN", "starting_structure": "a calculated one from the Materials Project"}, "values": {"sites": {"Fe": {"Vzz_1e21_V_per_m2": 1.15, "asymmetry": 0.4}, "Co": {"Vzz_1e21_V_per_m2": 1.89, "asymmetry": 0.38, "Vzz_axis": "towards a neighbouring Fe", "isotope": "59Co", "quadrupole_coupling_size_MHz": 19.2, "highest_NQR_line_MHz": 4.06}, "Sn": {"Vzz_1e21_V_per_m2": -11.6, "asymmetry": 0.28}}}, "ground_state": {"method": "r²SCAN", "program": "dft", "energy_above_hull_meV_per_atom": 213, "magnetic_order": "antiferromagnetic"}, "notes_on_the_results": {"notes": ["By Löwdin's projections, Co's d orbitals hold 7.93 electrons, and dxy + dx²−y² − (dxz + dyz)/2 − dz² is +0.19, with z along the axis of Vzz. These counts move charge from anions to cations, so they compare only between sites with like neighbours, and to about 0.03 electron. A positive imbalance makes Vzz more positive, but uneven p orbitals, which aren't counted, often outweigh it.", "At Fe and Sn, a coarser mesh of k-points may change the gradient by up to a quarter, or by 0.04 × 10²¹ V/m² where it is small.", "The gradients are those of the magnetic state, whose order, uneven filling of the orbitals or slight distortion can give a site a gradient or an asymmetry that the structure's symmetry forbids. Where it makes a site's atoms differ, the largest is given. Vzz runs from −11.6 to −9.5 at Sn. An NQR line leaves out the hyperfine field of that order, which would split it.", "The remaining notes are on the crystal's structure and ground state.", "In its magnetic order, a distortion shifts atoms by up to 0.02 Å, which is averaged out in the structure that is given."]}, "run_times": {"this_property": ["r²SCAN single point with electric field gradients, 2 runs (24 atoms, spin-polarised): 1.8 min (192 k-points) and 3.0 min (432 k-points) on 16 vCPUs (AMD EPYC).", "r²SCAN single point (24 atoms, 192 k-points, spin-polarised): 2.2 min on 16 vCPUs (AMD EPYC).", "Together these used 1.9 vCPU-hours."]}}